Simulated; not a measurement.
{"formula": "Y2ZrSb3", "space_group": "I4/mmm", "property": "relaxed structure and formation energy", "method": {"name": "r²SCAN+rVV10", "program": "dft"}, "notes": ["A learned potential took the relaxation's first steps, and DFT finished it. No distortion of lower symmetry was looked for, except any that an order of spins or orbitals brings, so the crystal may be unstable against one.", "The values with spin–orbit coupling rest on a further run, with no atom moved. All the others leave it out.", "The hull is built from a list of measured and predicted phases of these elements, in the same method. Most of those were relaxed by a learned potential and then loosely by DFT, which in a few left the potential's cell as it was.", "In our tests the cohesive energies of 22 transition metals missed by 0.4 eV per atom on average, and a compound carries its elements' errors in proportion.", "The states at the Fermi level are averaged over about 0.1 eV.", "A label such as Sb1 counts that element's sites, in the structure's order.", "The formation energy is relative to hcp Y (ferromagnetic in r²SCAN+rVV10, unlike the real metal; the moments lower that metal by about 40 meV per Y atom), ω-Zr (lower in r²SCAN+rVV10 than its usual form) and rhombohedral Sb.", "Our list of phases has no other structure of this formula, so none was compared."], "structure": {"cell": {"a": 4.281, "c": 18.114}, "sites": [["Y", "4e", 0, 0, 0.3323], ["Zr", "2a", 0, 0, 0], ["Sb", "2b", 0, 0, 0.5], ["Sb", "4e", 0, 0, 0.1621]], "relaxed_in": "r²SCAN+rVV10", "before_relaxation": {"source": "a calculated one from the Alexandria database", "space_group": "I4/mmm", "cell": {"a": 4.3, "c": 18.217}, "sites": [["Y", "4e", 0, 0, 0.3321], ["Zr", "2a", 0, 0, 0], ["Sb", "2b", 0, 0, 0.5], ["Sb", "4e", 0, 0, 0.1621]]}}, "values": {"formation_energy_eV_per_atom": -1.148, "energy_above_hull_meV_per_atom": 67, "cohesive_energy_eV_per_atom": 4.99, "band_gap_eV": 0.0, "states_at_fermi_level_per_eV_per_atom": 0.33, "unenhanced_sommerfeld_coefficient_mJ_per_K2_per_mol_of_atoms": 0.78, "density_g_per_cm3": 6.35, "volume_Å3_per_atom": 27.66, "magnetic_order": "none", "formation_energy_with_spin_orbit_eV_per_atom": -1.151, "band_gap_with_spin_orbit_eV": 0.0, "states_at_fermi_level_with_spin_orbit_per_eV_per_atom": 0.34, "dimensions_of_bonding": 3, "is_polar": false, "nearest_neighbours_Å": {"Zr–Sb": 2.94, "Y–Sb": 3.03}, "neighbours": {"Y": "6 Sb (4 at 3.03, 1 at 3.04 and 1 at 3.08 Å) [octahedron]", "Zr": "6 Sb (2 at 2.94 and 4 at 3.03 Å) [octahedron]", "Sb1": "4 Zr at 3.03 Å and 2 Y at 3.04 Å", "Sb2": "1 Zr at 2.94 Å and 5 Y (4 at 3.03 and 1 at 3.08 Å)"}, "lowest_mixture_of_other_formulas": [{"formula": "YSb", "space_group": "Fm-3m", "share_of_atoms": 0.667, "formation_energy_eV_per_atom": -1.405, "structure_is_from": "the Materials Project"}, {"formula": "ZrSb", "space_group": "P2_13", "share_of_atoms": 0.333, "formation_energy_eV_per_atom": -0.836, "structure_is_from": "the Materials Project"}], "energy_above_that_mixture_meV_per_atom": 67}, "notes_on_the_results": {"notes": ["No lower state came from starting with parallel or opposed spins. The first, coarse run had moments, which died in the relaxation."], "on_the_method": {"known_error": "On compounds with a large volume per atom in our tests, it missed measured formation enthalpies by 0.06 eV per atom and volumes by 1.7% on average. Its competing phases and elements may have used any of our builds. Put on one zero, their energies agreed within 0.13 meV per atom in nine of ten, but about one magnetic run in fifty ended in another state."}}, "run_times": {"relaxation_and_ground_state": ["The learned potential PET-MAD, first guess at the structure, which DFT may not use (6 atoms): 14 s on 4 vCPUs (AMD EPYC).", "r²SCAN+rVV10 single point, 8 runs: from 9 s (6 atoms, 200 k-points, light settings) to 29 s (12 atoms, 100 k-points, spin-polarised, light settings) on 4 vCPUs (Intel Xeon), summing to 2.1 min.", "r²SCAN+rVV10 single point, 2 runs (12 atoms, 100 k-points, spin-polarised, light settings): 11 to 14 s each on 16 vCPUs.", "r²SCAN+rVV10 relaxation, 2 runs (6 atoms, 243 k-points, spin-polarised, 5 steps): 7 to 10 s each on 16 vCPUs (Intel Xeon).", "r²SCAN+rVV10 single point with band energies (6 atoms, 243 k-points, bands at 127 k-points): 18 s on 4 vCPUs (Intel Xeon).", "r²SCAN+rVV10 single point with density of states (6 atoms, 147 k-points, 1,176-point k-mesh for the density of states): 20 s on 4 vCPUs (Intel Xeon).", "r²SCAN+rVV10+SOC single point with density of states (6 atoms, 147 k-points, 1,176-point k-mesh for the density of states): 24 s on 16 vCPUs (Intel Xeon).", "Together these used 29 vCPU-minutes."]}}